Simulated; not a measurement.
{"formula": "CoNi2Pd3", "space_group": "Pmmn", "property": "relaxed structure and formation energy", "method": {"name": "r²SCAN", "program": "dft", "known_error": "On magnetic metals in our tests, it missed measured formation enthalpies by 0.08 eV per atom and volumes by 2% on average. Its competing phases and elements may have used any of our builds. Put on one zero, their energies agreed within 0.13 meV per atom in nine of ten, but about one magnetic run in fifty ended in another state."}, "notes": ["A learned potential took the relaxation's first steps, and DFT finished it. No distortion of lower symmetry was looked for, except any that an order of spins or orbitals brings, so the crystal may be unstable against one.", "The hull is built from a list of measured and predicted phases of these elements, in the same method. Most of those were relaxed by a learned potential and then loosely by DFT, which in a few left the potential's cell as it was.", "In our tests the cohesive energies of 22 transition metals missed by 0.4 eV per atom on average, and a compound carries its elements' errors in proportion.", "The states at the Fermi level are averaged over about 0.1 eV.", "A label such as Pd1 counts that element's sites, in the structure's order.", "The formation energy is relative to ferromagnetic fcc Co (lower in r²SCAN than its usual form), ferromagnetic fcc Ni and fcc Pd (ferromagnetic in r²SCAN, unlike the real metal; the moments lower that metal by about 10 meV per Pd atom).", "Our list of phases has no other structure of this formula, so none was compared.", "r²SCAN puts the magnetic metals Cr, Fe and Co too low in energy beside many of their compounds, so one that has been made can seem unstable, most of all where that element is among its competing phases. In our tests, the formation energies of CoSb, Co₂P, Zr₂Co, HfCo₂, FeGe, FeSi and Cr₃Si lay about 0.1 to 0.2 eV per atom above measured ones, but those of Pt's alloys with Cr or Fe (CrPt₃, FePt, FePt₃ and Fe₃Pt) lay about as far below.", "r²SCAN can give a metal moments that are too large, or that the real one lacks, and can choose the wrong order."], "values": {"formation_energy_eV_per_atom": 0.068, "energy_above_hull_meV_per_atom": 91, "cohesive_energy_eV_per_atom": 4.32, "band_gap_eV": 0.0, "states_at_fermi_level_per_eV_per_atom": 0.68, "unenhanced_sommerfeld_coefficient_mJ_per_K2_per_mol_of_atoms": 1.6, "density_g_per_cm3": 10.41, "volume_Å3_per_atom": 13.17, "magnetic_order": "ferromagnetic", "kind_of_order_is_decided_in_this_method": true, "net_moment_μB_per_formula_unit": 4.68, "dimensions_of_bonding": 3, "is_polar": false, "nearest_neighbours_Å": {"Ni–Pd": 2.57, "Co–Pd": 2.58}, "neighbours": {"Co": "6 Pd (2 at 2.58, 2 at 2.61 and 2 at 2.68 Å), 2 Co at 2.66 Å and 4 Ni at 2.69 Å [anticuboctahedron]", "Ni": "6 Pd at 2.57 to 2.63 Å, 4 Ni (2 at 2.66 and 2 at 2.71 Å) and 2 Co at 2.69 Å [cuboctahedron]", "Pd1": "2 Ni at 2.57 Å, 4 Co (2 at 2.58 and 2 at 2.68 Å) and 6 Pd (2 at 2.66 and 4 at 2.72 Å) [anticuboctahedron]", "Pd2": "5 Ni (1 at 2.59, 2 at 2.62 and 2 at 2.63 Å), 1 Co at 2.61 Å and 6 Pd (2 at 2.66, 2 at 2.68 and 2 at 2.72 Å) [cuboctahedron]"}, "lowest_mixture_of_other_formulas": [{"formula": "NiPd3", "space_group": "P4/mmm", "share_of_atoms": 0.667, "formation_energy_eV_per_atom": -0.023, "structure_is_by_analogy": true}, {"formula": "CoNi", "space_group": "Pmma", "share_of_atoms": 0.333, "formation_energy_eV_per_atom": -0.024, "structure_is_from": "our own calculations"}], "energy_above_that_mixture_meV_per_atom": 91}, "structure": {"origin_choice": 2, "cell": {"a": 2.662, "b": 13.103, "c": 4.532}, "sites": [["Co", "2a", 0.25, 0.25, 0.219], ["Ni", "4e", 0.25, 0.5839, 0.5958], ["Pd", "2b", 0.25, 0.75, 0.294], ["Pd", "4e", 0.25, 0.0827, 0.9051]], "relaxed_in": "r²SCAN", "before_relaxation": {"source": "a calculated one from the Alexandria database", "space_group": "Pmmn", "origin_choice": 2, "cell": {"a": 2.687, "b": 13.195, "c": 4.552}, "sites": [["Co", "2a", 0.25, 0.25, 0.2358], ["Ni", "4e", 0.25, 0.5866, 0.5967], ["Pd", "2b", 0.25, 0.75, 0.2767], ["Pd", "4e", 0.25, 0.0829, 0.9059]]}}, "run_times": {"relaxation_and_ground_state": ["The learned potential PET-OMat, first guess at the structure, which DFT may not use (12 atoms): 7 s on 4 vCPUs (AMD EPYC).", "r²SCAN single point, 6 runs (12 atoms): from 20 s (200 k-points, light settings) to 74 s (200 k-points, spin-polarised, light settings) on 4 vCPUs (Intel Xeon), summing to 4.4 min.", "r²SCAN single point, 14 runs (spin-polarised): from 14 s (12 atoms, 294 k-points, light settings) to 70 s (24 atoms, 147 k-points, light settings) on 16 vCPUs, summing to 12 min.", "r²SCAN relaxation, 4 runs (spin-polarised): from 31 s (12 atoms, 224 k-points, 6 steps) to 2.3 min (24 atoms, 120 k-points, 6 steps) on 16 vCPUs (Intel Xeon), summing to 5.4 min.", "r²SCAN single point, 2 runs (12 atoms, 200 k-points, spin-polarised, light settings): 1.9 to 4.8 min each on 4 vCPUs (Intel Xeon).", "r²SCAN single point (24 atoms, 108 k-points, spin-polarised, light settings): 4.0 min on 16 vCPUs (Intel Xeon).", "r²SCAN single point with band energies (12 atoms, 576 k-points, bands at 277 k-points, spin-polarised): 83 s on 16 vCPUs (Intel Xeon).", "Together these used 6.7 vCPU-hours."]}}